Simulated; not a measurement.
{"formula": "V2GeC", "space_group": "P6_3/mmc", "property": "relaxed structure and ground state", "method": {"name": "vdW-DF-cx", "program": "VASP 6.6.1", "in_general": "The crystal is relaxed with density functional theory in VASP, a plane-wave PAW code, using vdW-DF-cx, a nonlocal van der Waals functional, with spin. DFT starts from a learned potential's guess (PET-MAD or PET-OMat) where that lies near the starting structure, and from the starting structure too where the guess goes far. A few collinear magnetic orders are tried wherever a moment survives, and the relaxation keeps the starting symmetry unless such an order lowers it. All this is at 0 K, for perfectly ordered crystals, without zero-point energy, spin–orbit coupling or a Hubbard U. VASP gives the energies, forces and stresses, and our own optimiser moves the atoms and the cell, with the stress corrected for the finite cutoff."}, "structure": {"cell": {"a": 2.981, "c": 12.061}, "sites": [["V", "4f", "1/3", "2/3", 0.5887], ["Ge", "2c", "1/3", "2/3", 0.25], ["C", "2a", 0, 0, 0]], "relaxed_in": "vdW-DF-cx", "starting_structure": "a calculated one from the Materials Project", "before_relaxation": {"space_group": "P6_3/mmc", "cell": {"a": 3.005, "c": 12.024}, "sites": [["V", "4f", "1/3", "2/3", 0.5892], ["Ge", "2c", "1/3", "2/3", 0.25], ["C", "2a", 0, 0, 0]]}}, "values": {"volume_Å3_per_atom": 11.6, "density_g_per_cm3": 6.67, "formation_energy_eV_per_atom": -0.583, "band_gap_eV": 0.0, "magnetic_order": "none"}, "notes_on_the_results": {"notes": ["Relaxed V₂GeC: space group P6_3/mmc, 8 atoms in the primitive cell, 11.60 Å³ per atom, 6.67 g/cm³", "Neighbours: V has 3 C at 2.03 Å, 3 Ge at 2.60 Å and 9 V (3 at 2.75 and 6 at 2.98 Å). Ge has 6 V at 2.60 Å and 6 Ge at 2.98 Å [distorted anticuboctahedron]. C has 6 V at 2.03 Å [CV₆ octahedron, angles 85 to 95°].", "Formation energy: −0.583 eV per atom, from bcc V (space group Im-3m), Ge (space group Fd-3m) and graphite (space group P6_3/mmc).", "Magnetism: no moments. No lower state came from starting with parallel or opposed spins.", "Band gap (vdW-DF-cx): none, so it is a metal. The density of states at the Fermi level, averaged over about 0.1 eV, is 0.67 per eV per atom."]}, "run_times": {"this_calculation": ["VASP, vdW-DF-cx single point, 10 runs (8 atoms): from 30 s (324 k-points, light settings) to 93 s (676 k-points) on 16 vCPUs, summing to 8.9 min.", "VASP, vdW-DF-cx single point, 2 runs (16 atoms, 162 k-points, spin-polarised, light settings): 3.1 to 4.4 min each on 32 vCPUs.", "The learned potential PET-OMat, finite-difference Hessian to precondition DFT's relaxation, 2 runs (8 atoms): 8 to 9 s each on 4 vCPUs (Intel Xeon).", "VASP, vdW-DF-cx relaxation, 2 runs (8 atoms, 4 steps): 2.4 min (300 k-points) and 3.9 min (676 k-points) on 16 vCPUs.", "VASP, vdW-DF-cx single point with band energies (8 atoms, 676 k-points, bands at 124 k-points): 2.8 min on 16 vCPUs (AMD EPYC).", "Together these used 8.8 vCPU-hours."]}}